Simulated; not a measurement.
{"formula": "ZrNb2W", "space_group": "P4/mmm", "property": "electric field gradients and quadrupole couplings", "method": {"name": "r²SCAN", "program": "dft", "known_error": "In our tests on 74 crystals, 83 quadrupole couplings of various elements lay typically 10% from the measured ones, and within 25% four times in five, though small ones can be far off."}, "notes": ["The gradients are for atoms at rest. Vzz is the tensor's principal value of largest size. A coupling is the size of eQVzz/h, for the isotope's tabulated quadrupole moment Q (Stone, IAEA, INDC(NDS)-0833, 2021).", "Spin–orbit coupling is left out, which can move the gradients at and beside W. In our tests it moved some heavy elements' by next to nothing, and Bi's in Bi₂Se₃ by over half.", "We haven't compared a gradient at W with measurement, so the known error doesn't cover it."], "caution": "Some of these results are doubtful; see the notes after them.", "structure": {"cell": {"a": 3.265, "c": 6.968}, "sites": [["Zr", "1a", 0, 0, 0], ["Nb", "2h", 0.5, 0.5, 0.2768], ["W", "1b", 0, 0, 0.5]], "relaxed_in": "r²SCAN", "starting_structure": "a calculated one from the Alexandria database"}, "values": {"sites": {"Zr": {"Vzz_1e21_V_per_m2": -2.48, "asymmetry": 0.0, "isotope": "91Zr", "quadrupole_coupling_size_MHz": 10.6, "highest_NQR_line_MHz": 3.17}, "Nb": {"Vzz_1e21_V_per_m2": 2.39, "asymmetry": 0.0, "Vzz_axis": "along c (towards a neighbouring Nb)", "isotope": "93Nb", "quadrupole_coupling_size_MHz": 18.5, "highest_NQR_line_MHz": 3.09}, "W": {"Vzz_1e21_V_per_m2": 2.42, "asymmetry": 0.0}}}, "ground_state": {"method": "r²SCAN", "program": "dft", "energy_above_hull_meV_per_atom": 118, "magnetic_order": "none"}, "notes_on_the_results": {"notes": ["By Löwdin's projections, Nb's d orbitals hold 4.37 electrons, and dxy + dx²−y² − (dxz + dyz)/2 − dz² is 0.00, with z along the axis of Vzz. These counts move charge from anions to cations, so they compare only between sites with like neighbours, and to about 0.03 electron. A positive imbalance makes Vzz more positive, but uneven p orbitals, which aren't counted, often outweigh it.", "At Zr and W, a coarser mesh of k-points may change the gradient by up to a quarter, or by 0.04 × 10²¹ V/m² where it is small."]}, "run_times": {"this_property": ["r²SCAN single point with electric field gradients (4 atoms, 13,750 k-points): 16 s on 16 vCPUs (AMD EPYC).", "r²SCAN single point with electric field gradients (4 atoms, 5,184 k-points): 22 s on 4 vCPUs (AMD EPYC).", "r²SCAN single point (4 atoms, 2,800 k-points): 18 s on 4 vCPUs (AMD EPYC).", "Together these used 6.9 vCPU-minutes."]}}